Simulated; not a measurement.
{"formula": "Rb2NaAlAs2", "space_group": "Ibam", "property": "lattice thermal conductivity", "of": {"temperature_K": 300}, "method": {"name": "the phonons' Boltzmann equation with three-phonon, four-phonon and isotope scattering, and wave-like tunnelling between branches, on forces from r²SCAN+rVV10", "program": "The DFT code, phono3py 4.13 and FourPhonon 1.3, with our own scripts for the force constants", "known_error": "In our test of r²SCAN near 300 K on 44 crystals that are bonded in three dimensions, it lay typically 13% above single crystals' measured values and 50% above polycrystals', and one in ten was off by a factor of 2."}, "notes": ["The crystal is taken as perfectly ordered, and any mixing of its elements on one kind of site, as in a solid solution, would usually lower the conductivity, and greatly if their masses differ widely.", "The conductivity is a mean over directions, for the perfect lattice as it is at 0 K, whether or not that survives to this temperature.", "The force constants were fitted to the forces in 118 randomly displaced supercells, with Born charges found by perturbation theory with r²SCAN.", "The strongest bonds set the cubic forces' share, which says little of a loosely held atom.", "The carriers' medians are weighted by the heat that each mode carries, and that of the free path needn't be the product of the other two. These medians follow whichever modes still carry the heat, so more scattering can raise them.", "The carriers' speed along a direction is only its part that way, and the figures that name no direction are of the mean.", "Branches are counted from the lowest at each wavevector.", "The phonons' mesh has 810 wavevectors, and a listed mode's share of the heat is that of all its equivalent wavevectors together. The modes nearest Γ also stand for the longer waves that the mesh misses, so their shares, and those of the lowest frequencies, depend on the mesh.", "Tunnelling between branches is in the conductivity, and is left out of the shares of the heat and of the medians.", "Wavevectors q are in the reciprocal axes of the conventional cell. After ≡ comes the shortest equivalent one.", "The remaining notes are on the crystal's structure and ground state.", "The gap in r²SCAN+rVV10 is typically 20 to 30% too narrow, by our tests."], "structure": {"cell": {"a": 6.785, "b": 15.429, "c": 6.514}, "sites": [["Rb", "8j", 0.2303, 0.1751, 0], ["Na", "4a", 0, 0, 0.25], ["Al", "4b", 0.5, 0, 0.25], ["As", "8j", 0.2012, 0.4104, 0]], "relaxed_in": "r²SCAN+rVV10", "starting_structure": "a calculated one, made by putting other elements into a structure from the Materials Project or the Crystallography Open Database and relaxing it with the learned potential PET-OMat"}, "values": {"conductivity_W_per_m_K": 2.1, "conductivity_by_axis_W_per_m_K": {"a": 2.0, "b": 1.1, "c": 3.0}, "isotopically_pure_conductivity_W_per_m_K": 2.1, "conductivity_in_100_nm_grains_W_per_m_K": 1.5, "conductivity_by_axis_within_one_100_nm_grain_W_per_m_K": {"a": 1.5, "b": 0.77, "c": 2.3}, "frequency_below_which_heat_is_carried_in_100_nm_grains_cm-1": {"50%": 47, "90%": 178}, "percent_of_heat_by_the_lowest_three_branches_in_100_nm_grains": 60, "lattice_thermal_diffusivity_mm2_per_s": 1.5, "isochoric_heat_capacity_MJ_per_m3_K": 1.39, "heat_carriers": {"median_free_path_nm": 27, "median_speed_km_per_s": 1.9, "median_lifetime_ps": 11, "percent_of_heat_capacity_that_carries_half_the_heat": 1.3}, "heat_carriers_along_the_best_direction": {"median_speed_km_per_s": 1.6, "median_lifetime_ps": 9.8, "percent_of_heat_capacity_that_carries_half_the_heat": 1.2}, "heat_carriers_along_the_worst_direction": {"median_speed_km_per_s": 1.2, "median_lifetime_ps": 16, "percent_of_heat_capacity_that_carries_half_the_heat": 0.43}, "frequency_below_which_heat_is_carried_cm-1": {"50%": 38, "90%": 136}, "percent_of_heat_by_frequency_cm-1": {"0 to 25": 30, "25 to 50": 36, "50 to 75": 11, "75 to 100": 7, "100 to 125": 5, "125 to 150": 3, "150 to 175": 1, "175 to 200": 2, "200 to 225": 2, "over 225": 4}, "percent_of_heat_by_branch": {"1": 24, "2": 24, "3": 22, "4": 1, "5": 1, "6": 1, "7 to 36": 28}, "modes_that_carry_the_most_heat": [{"branch": 3, "at": "q = (0, 1/5, 1/9)", "equivalent_wavevectors": 4, "frequency_cm-1": 26, "speed_km_per_s": 3.7, "lifetime_ps": 33, "percent_of_heat": 2.3}, {"branch": 3, "at": "q = (0, 0, 1/9)", "equivalent_wavevectors": 2, "frequency_cm-1": 23, "speed_km_per_s": 4.0, "lifetime_ps": 43, "percent_of_heat": 2.2}, {"branch": 3, "at": "q = (1/9, 1/5, 1/9)", "equivalent_wavevectors": 8, "frequency_cm-1": 32, "speed_km_per_s": 3.5, "lifetime_ps": 19, "percent_of_heat": 2.1}, {"branch": 2, "at": "q = (1/9, 0, 0)", "equivalent_wavevectors": 2, "frequency_cm-1": 14, "speed_km_per_s": 2.5, "lifetime_ps": 85, "percent_of_heat": 1.6}, {"branch": 2, "at": "q = (1/9, 1/5, 0)", "equivalent_wavevectors": 4, "frequency_cm-1": 16, "speed_km_per_s": 2.3, "lifetime_ps": 60, "percent_of_heat": 1.6}, {"branch": 2, "at": "q = (0, 1/5, 1/9)", "equivalent_wavevectors": 4, "frequency_cm-1": 16, "speed_km_per_s": 2.4, "lifetime_ps": 57, "percent_of_heat": 1.6}, {"branch": 3, "at": "q = (1/9, 0, 1/9)", "equivalent_wavevectors": 4, "frequency_cm-1": 30, "speed_km_per_s": 3.6, "lifetime_ps": 23, "percent_of_heat": 1.6}, {"branch": 2, "at": "q = (0, 0, 1/9)", "equivalent_wavevectors": 2, "frequency_cm-1": 14, "speed_km_per_s": 2.5, "lifetime_ps": 75, "percent_of_heat": 1.5}], "heat_capacity_weighted_anharmonic_linewidth_percent_of_frequency": 1.8, "cubic_forces_at_classical_thermal_displacements_percent_of_harmonic": 23, "four_phonon_percent_of_heat_carrying_phonons_scattering": 8, "tunnelling_percent_of_conductivity": 4}, "ground_state": {"method": "r²SCAN+rVV10", "program": "dft", "energy_above_hull_meV_per_atom": 0, "magnetic_order": "none"}, "notes_on_the_results": {"notes": ["The conductivity would be 9% higher without four-phonon scattering, and unchanged in the relaxation-time approximation.", "Our own correction for the longest sound waves, which phono3py's mesh samples poorly, gives 10% of the conductivity.", "The grains' walls are taken to scatter every phonon. The conductivity in grains includes 0.09 W/(m K) of tunnelling, which was calculated again with the walls' scattering added to the modes' widths. The values by axis within one grain include tunnelling.", "Tunnelling isn't calculated again for the mean values without four-phonon scattering and with one isotope of each element, but is held at 0.09 W/(m K).", "By the fitted force constants, the lowest optical mode at Γ is 64 cm⁻¹, moving the atoms mostly along c, with 99% of its kinetic energy on Rb; and the lowest mode of the waves that double the cell, at the zone-boundary point q = (0, 0, 1) ≡ (0, 1, 0), is 26 cm⁻¹, moving the atoms mostly along a, with 46% of its kinetic energy on As and 38% on Rb. Under 40 cm⁻¹ the fit can be off by tens of cm⁻¹, and can hide a weak instability. A mode can be low because its atoms are heavy, so these shares needn't show which atom is held most loosely.", "A separate calculation of its harmonic spectrum, by frozen waves, found no imaginary mode at its own wavevectors."]}, "run_times": {"this_property": ["Drawing of randomly displaced supercells: 1 s on 4 vCPUs (Intel Xeon).", "r²SCAN+rVV10 single point, 122 runs: from 5 s (48 atoms, 4 k-points) to 39 s (36 atoms, 18 k-points) on 16 vCPUs, summing to 22 min.", "r²SCAN DFPT permittivity and Born charges with their ground state (12 atoms, 48 k-points, further k-points of its own for the field's response): 73 s on 16 vCPUs (Intel Xeon).", "phono3py and FourPhonon, phonon Boltzmann transport with three-phonon scattering and randomly sampled four-phonon processes, after a fit of force constants to given forces (12 atoms, 810 three-phonon q-points): 4.7 min on 16 vCPUs (Intel Xeon).", "Together these used 7.4 vCPU-hours."]}}